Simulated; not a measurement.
{"formula": "Nb4NiB", "space_group": "P4/mcc", "property": "Bader charges", "method": {"name": "r²SCAN, with Bader's analysis of the density", "program": "our DFT code", "known_error": "In our tests on over 100 crystals, our DFT code's and VASP's mean charges of an element differed by 0.01 e in the median, and by about 0.3 e at most, in perchlorates, where our DFT code's match a calculation with all the electrons."}, "notes": ["A Bader charge is not an oxidation state: in a salt it's usually smaller, and in an alloy it also counts how the atoms share the space.", "Our own script averages the atoms' charges, and gives any maximum of the density on a bond between two like atoms of a non-metal or metalloid to those atoms.", "Electrons between the atoms, as in an electride, count as an atom's unless the density has a maximum there."], "values": {"mean_charges_e": {"Nb": 0.64, "Ni": -1.12, "B": -1.44}, "mean_basin_volumes_Å3": {"Nb": 15.4, "Ni": 14.6, "B": 11.6}}, "structure": {"cell": {"a": 5.98, "c": 4.908}, "sites": [["Nb", "8m", 0.1749, 0.3523, 0], ["Ni", "2a", 0, 0, 0.25], ["B", "2c", 0.5, 0.5, 0.25]], "relaxed_in": "r²SCAN", "starting_structure": "a calculated one, made by putting other elements into a structure from the Materials Project or the Crystallography Open Database and relaxing it with the learned potential PET-OMat"}, "ground_state": {"method": "r²SCAN", "program": "our DFT code", "energy_above_hull_meV_per_atom": 55, "magnetic_order": "none"}, "run_times": {"this_property": ["Our DFT code, r²SCAN single point with Bader charges (12 atoms, 490 k-points): 43 s on 4 vCPUs (AMD EPYC)."]}}